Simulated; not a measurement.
{"title": "ClF₃ breaking the last Si–O back bond of (*O)SiF₃, on amorphous SiO₂ with 4.1 F per nm² (after 2 HF), at site 1", "sort": "cleavage of the last back bond", "process": "chemical etching, by neutral molecules or atoms in a vacuum, with no ions, light or solvent", "equation": "(*O)SiF₃ + ClF₃(g) → *OClF₂ + SiF₄(g)", "notation": "A star marks an atom that is bound to the rest of the solid, a dot a dangling bond, and (g) one molecule or atom in the gas.", "surface": "amorphous SiO₂ with 4.1 F per nm². The surface had already been through (*O)₃SiF + HF(g) → (*O)₂SiF₂ + *OH. Then came (*O)₂SiF₂ + HF(g) → (*O)SiF₃ + *OH. Each earlier step gave the lowest such product that a search found, whatever its barrier. The values are those of this slab's site 1 alone, and a glass's other sites can differ widely, even with the same formula.", "molecules": ["ClF₃, chlorine trifluoride"], "series": [{"series": "A molecule breaks one of a surface atom's bonds (the proton's relay: none; the surface: amorphous SiO₂ with 4.1 F per nm²; the site: 1; the bond: to *O (a back bond); the atom's end groups: F₃; the atom's bonds to the solid: 1; the earlier steps: 2 × HF)", "what_changes": "the etchant", "here": "ClF₃"}, {"series": "A molecule breaks one of a surface atom's bonds (the etchant: ClF₃; the proton's relay: none; the atom's end groups: F₃; the atom's bonds to the solid: 1; the earlier steps: 2 × HF; the kind of bond: one to the solid)", "what_changes": "the surface and its site", "here": "amorphous SiO₂ with 4.1 F per nm²; site 1; (*O)SiF₃; bond to *O (a back bond)"}, {"series": "A molecule breaks one of a surface atom's bonds (the etchant: ClF₃; the proton's relay: none; the surface: amorphous SiO₂ with 4.1 F per nm²; the site: 1; the atom's end groups at first: F; the kind of bond: one to the solid; the earlier steps' gas: HF)", "what_changes": "the number of earlier steps on that atom", "here": "2, (*O)SiF₃, bond to *O (a back bond)"}], "method": {"slab": "The slab was cut from a glass that the learned potential PET-MAD-S 1.6 quenched from the melt, and that r²SCAN+rVV10 relaxed to zero stress. Its lower part is held, and the cut bonds there are capped with H or OH. That potential chose which silanols to condense, and annealed the top, and r²SCAN+rVV10 then chose among several forms. F took the place of every silanol's OH, and one Si bears two. For this record DFT relaxed all but the 34 held atoms of the slab's 99 (Si₂₉H₈O₅₄F₈), in a periodic cell of 12.05 by 12.04 Å at 91° (1.45 nm²) that is 25 Å high. The cell's sides and the held atoms' places were set beforehand, with our DFT code, another plane-wave PAW code.", "dft": "Plane-wave PAW DFT in VASP 6.6.1, with a cutoff of 500 eV, the Γ point alone, Gaussian smearing of 0.01 eV and a dipole correction. Each gas is one molecule in a box, at the same cutoff. The PAW datasets are VASP's Cl_h, F_GW_new, H_GW, O_GW_new and Si, whose projectors are applied in real space on slabs. Structures were converged on r²SCAN+rVV10's own forces, to 0.03 eV/Å unless a doubt says otherwise, by our optimiser, in which a learned potential only chooses the next point. Each energy is then a single point from a fresh start, with its total moment held at a whole number. Where a closed shell on a slab had orbitals that polarise easily, or a narrow gap, a start with opposed moments was tried too, and a triplet if that won, if the gap was narrow or, in r²SCAN+rVV10, if one atom had filled and empty levels close together. A molecule with a small gap was tried at other total moments. Other methods began from r²SCAN+rVV10's moments, and on a slab kept an open shell's total. The lowest state is given, and that search can miss a lower one. The values in HSE06-D3(BJ), rev-vdW-DF2 and RPBE are such single points on r²SCAN+rVV10's structures, and not those methods' own minima or saddles. RPBE has no dispersion term, so can put a state that dispersion binds, as it does a large adsorbed molecule, far too high. Short launches in RPBE start each run, seed its spins, and print the charges of r²SCAN+rVV10's orbitals, which they then hold still. Their energies and forces, of which VASP can warn, aren't used. HSE06's exact exchange is on VASP's coarser grid (PRECFOCK = Fast), which by an estimate puts about 1% of such cases off by 0.02 to 0.05 eV, or over 10% of a small value.", "search": "Paths were searched with the potential PET-MAD (PET-MAD-S 1.6, learned from r²SCAN without spin), with D3(BJ) added. From 2 choices of reacting atoms it relaxed 112 poses with the bonds half made, tried to climb from 16 of them to saddles, and drove the bonds from 10 other starts, and found 12 paths, repeats included. 5 of the lowest paths were then tried in DFT. The record gives one that runs downhill from the gas if there is one, and otherwise the lowest, preferring those without side reactions. Each saddle has a negative curvature in DFT, and was followed down on both sides. A lower path, or another reaction altogether, may exist. Any barrier between the gas and the path's start wasn't searched for in DFT. Beside those counts, a second search from 40 new starts, with another learned potential, offered DFT two further paths. The path that is given came from it. Paths that begin after some other reaction were refused. That was so for 2 of the first search's tries, so another reaction may come first. The lowest product was also sought by a second search, from new starts.", "clusters": "A value “on a cluster” is the slab's in HSE06-D3(BJ), plus the named method's less HSE06-D3(BJ)'s on H3ClF6OSi2, which is cut from each structure around the reacting atoms, with H on its 3 cut bonds. A gas is its own cluster. Those runs are PySCF's, all-electron and scalar-relativistic (X2C), with density fitting and no counterpoise correction. The functionals are in x2c-TZVPPall with added diffuse functions, and the VV10 and rVV10 terms are evaluated on densities that were converged without them. CCSD(T) is on restricted Hartree–Fock orbitals in x2c-TZVPPall, with a frozen core, and without the empty natural orbitals that MP2 and HSE06 hardly fill. MP2 adds those orbitals and the step to x2c-QZVPPall with diffuse functions, without extrapolating. Whatever the cluster leaves out, such as most of a molecule's binding by dispersion, stays the hybrid's. As a test of the cut, the change from r²SCAN+rVV10 to HSE06-D3(BJ) in the barrier differs by 0.07 eV between cluster and slab, or 6% of that value. In six steps of deposition, ωB97M-V's values on a cluster lay a mean 0.07 eV (6%) from its values on the whole slab in our DFT code, mostly binding more, and 0.19 eV (25%) for one adsorption.", "zero_point_terms": "They are harmonic, from the vibrations of 10 atoms at and around the reacting bonds, with all the others held. DFT's are from central differences of 0.03 Å, which soften the turning of an X–H, so that a free H₂'s or HF's reads up to about 200i cm⁻¹. "}, "known_errors": ["Where 17 saddles from the same search were set against experiments, mostly for small molecules on silicon and metals, r²SCAN+rVV10's energy from the gas was off by 0.38 eV on average (70% of their mean size), and too low in 16. Against seven measured activation energies of eliminations from silanes, halodisilanes and germanes in the gas, r²SCAN+rVV10 with zero-point terms was off by 0.18 eV on average (8%), and missed our mark on the changes between like reactions (0.28 eV off, or about 100% of their mean size). On those molecules ωB97M-V (7%) and CCSD(T) (5%) met our marks. The highest step of one atom's removal didn't predict the measured activation energies of eight whole etches of Si and SiO₂, and missed our mark. Three of those, all by halogens or their atoms, had a stage for which no path to a stable product was found, and the other five were off by 0.8 eV on average (about 80%). These checks, and any counts of repeated searches, are from calculations in our DFT code, another code. The quickest 26 of 28 steps that were searched afresh in both codes had the same sort of outcome, though in one a search found only a part of the path. Their r²SCAN+rVV10 barriers and other energies differed by a mean 0.018 eV (under 2%), and by at most 0.05 eV but for two reaction energies (0.13 and 0.28 eV), whose searches probably found different products. The other 2 weren't compared.", "In a random 44 steps with a whole barrier, a harder search from another seed moved that by a mean 0.04 eV (3%), and lowered no highest saddle by over 0.05 eV, but in two it found only a barrier 0.3 or 0.5 eV (5 or 48%) higher. Of eight with a partial or stray path, it lowered one by 1.05 eV (75% of those barriers' mean). Of 11 with no barrier, it gave a saddle in one. ", "Energies are electronic ones, extrapolated to no smearing, with no zero-point, thermal or entropy terms and no spin–orbit coupling. They hold for this slab and coverage, and the slab's size wasn't varied for this case.", "A surface that earlier steps prepared may not be in its lowest form. "], "doubts": ["In this step both of the molecule's halves form new bonds. A step in which one atom is taken and the rest escapes as a radical wasn't searched, and may be easier."], "reacting_bonds": {"mechanism_searched": "The reacting Si atom gains F, and the O atom from which it parts gains ClF₂.", "site_and_mechanism": "directly", "bonds_to_form": ["Si74–F102", "O63–Cl100"], "bonds_to_break": ["F102–Cl100", "Si74–O63"]}, "outcome": "One saddle was found on the path.", "values": [{"quantity": "barrier", "definition": "The energy of the saddle less that of the adsorbed complex. The path itself starts 0.13 eV above the latter, and no barrier between those two was calculated.", "eV": {"r²SCAN+rVV10": 1.11, "CCSD(T) on a cluster": 1.41, "HSE06-D3(BJ)": 1.38, "rev-vdW-DF2": 1.25, "RPBE": 2.25, "ωB97M-V on a cluster": 1.36}, "agreement": "The slab's 3 methods with dispersion span 0.27 eV, or 24% of r²SCAN+rVV10's value.", "zero_point_term_to_add_eV": {"r²SCAN+rVV10": 0.02}}, {"quantity": "saddle's energy from the gas", "definition": "The energy of the saddle less that of the reactants apart. It's negative where the saddle lies below the gas's level.", "eV": {"r²SCAN+rVV10": 0.64, "CCSD(T) on a cluster": 1.06, "HSE06-D3(BJ)": 1.04, "rev-vdW-DF2": 0.79, "RPBE": 2.15, "ωB97M-V on a cluster": 1.03}, "agreement": "The slab's 3 methods with dispersion agree on the sign, and span 0.40 eV, or 62% of r²SCAN+rVV10's value. RPBE, without dispersion, has the same sign as r²SCAN+rVV10.", "zero_point_term_to_add_eV": {"r²SCAN+rVV10": 0.04}}, {"quantity": "reverse barrier", "definition": "The energy of the saddle less that of the path's end.", "eV": {"r²SCAN+rVV10": 0.64, "CCSD(T) on a cluster": 1.0, "HSE06-D3(BJ)": 0.91, "rev-vdW-DF2": 0.75, "RPBE": 1.7, "ωB97M-V on a cluster": 0.89}, "agreement": "The slab's 3 methods with dispersion span 0.27 eV, or 42% of r²SCAN+rVV10's value.", "zero_point_term_to_add_eV": {"r²SCAN+rVV10": 0.01}}, {"quantity": "adsorption energy", "definition": "The energy of the adsorbed complex less that of the reactants apart. It's negative where the gas binds, before it reacts. Only places near the reacting sites were searched.", "eV": {"r²SCAN+rVV10": -0.48, "CCSD(T) on a cluster": -0.35, "HSE06-D3(BJ)": -0.34, "rev-vdW-DF2": -0.46, "RPBE": -0.09, "ωB97M-V on a cluster": -0.33}, "agreement": "The slab's 3 methods with dispersion agree on the sign, and span 0.14 eV, or 29% of r²SCAN+rVV10's value. RPBE, without dispersion, has the same sign as r²SCAN+rVV10.", "zero_point_term_to_add_eV": {"r²SCAN+rVV10": 0.02}}, {"quantity": "reaction energy", "definition": "The energy of the products apart less that of the reactants apart. It's negative where the step releases energy. The surface after was relaxed from this path's end, and may not be in its lowest form.", "eV": {"r²SCAN+rVV10": 0.38, "CCSD(T) on a cluster": 0.43, "HSE06-D3(BJ)": 0.51, "rev-vdW-DF2": 0.36, "RPBE": 0.3, "ωB97M-V on a cluster": 0.52}, "agreement": "The slab's 3 methods with dispersion agree on the sign, and span 0.15 eV, or 39% of r²SCAN+rVV10's value. RPBE, without dispersion, has the same sign as r²SCAN+rVV10.", "zero_point_term_to_add_eV": {"r²SCAN+rVV10": 0.01}}, {"quantity": "reaction energy to the lowest product found", "definition": "The same equation's energy, to the lowest product of a separate search over sites and conformers, which a learned potential proposed and DFT relaxed. No path to that product was calculated. This case's series take this value. Its route or site: directly. In it O63 is bonded to Cl100 and Si48; Cl100 is bonded to O63, F103 and F101.", "eV": {"r²SCAN+rVV10": -0.67, "HSE06-D3(BJ)": -0.52, "rev-vdW-DF2": -0.65, "RPBE": -0.51}, "agreement": "The slab's 3 methods with dispersion agree on the sign, and span 0.15 eV, or 22% of r²SCAN+rVV10's value. RPBE, without dispersion, has the same sign as r²SCAN+rVV10."}, {"quantity": "reaction energy before anything leaves", "definition": "The energy of the path's end less that of the reactants apart.", "eV": {"r²SCAN+rVV10": 0.0, "CCSD(T) on a cluster": 0.06, "HSE06-D3(BJ)": 0.13, "rev-vdW-DF2": 0.04, "RPBE": 0.45, "ωB97M-V on a cluster": 0.14}, "agreement": "The slab's 3 methods with dispersion span 0.13 eV.", "zero_point_term_to_add_eV": {"r²SCAN+rVV10": 0.02}}, {"quantity": "desorption energy of what leaves", "definition": "The energy of the products apart less that of the path's end. It includes the surface's relaxation afterwards, and no barrier to it was searched for. In r²SCAN+rVV10 its surface after the step lies 1.05 eV above the lowest product found, so a better way to the gas may need up to that much less.", "eV": {"r²SCAN+rVV10": 0.38, "CCSD(T) on a cluster": 0.37, "HSE06-D3(BJ)": 0.38, "rev-vdW-DF2": 0.32, "RPBE": -0.15, "ωB97M-V on a cluster": 0.38}, "agreement": "The slab's 3 methods with dispersion agree on the sign, and span 0.06 eV, or 16% of r²SCAN+rVV10's value. RPBE, without dispersion, has the opposite sign to r²SCAN+rVV10.", "zero_point_term_to_add_eV": {"r²SCAN+rVV10": -0.02}}], "rate_constants": {"about": "log₁₀ of rates in s⁻¹ over one saddle at one site, by harmonic transition-state theory. Each takes its method's energies, and r²SCAN+rVV10's quantum vibrations of the atoms that the zero-point terms cover, with those under 50 cm⁻¹ raised to that. The spread is that of the methods with dispersion. It isn't the whole error, since tunnelling, other paths, anharmonic motion and the other atoms' entropy are left out. None is given where a barrier is too low for the theory, or from a molecule that the method binds by under 3kT. They haven't been checked against measurements, and aren't rates of growth or etching.", "tables": [{"of": "From the gas over the saddle. It's for a free site and an ideal gas at 1 Torr, and holds while adsorbed molecules mostly desorb again. None is given where they would mostly fill the site.", "rates": [{"celsius": 25, "log10_per_second": {"r²SCAN+rVV10": -12.2, "CCSD(T) on a cluster": -19.4, "HSE06-D3(BJ)": -19.0, "rev-vdW-DF2": -14.8, "RPBE": -37.8, "ωB97M-V on a cluster": -18.9}, "spread_in_decades": 7.2}, {"celsius": 250, "log10_per_second": {"r²SCAN+rVV10": -7.2, "CCSD(T) on a cluster": -11.3, "HSE06-D3(BJ)": -11.1, "rev-vdW-DF2": -8.7, "RPBE": -21.8, "ωB97M-V on a cluster": -11.0}, "spread_in_decades": 4.1}, {"celsius": 600, "log10_per_second": {"r²SCAN+rVV10": -4.3, "CCSD(T) on a cluster": -6.8, "HSE06-D3(BJ)": -6.6, "rev-vdW-DF2": -5.2, "RPBE": -13.1, "ωB97M-V on a cluster": -6.6}, "spread_in_decades": 2.5}]}, {"of": "From the adsorbed complex over the saddle. The molecule can desorb instead, so this doesn't rank gases by how readily they react.", "rates": [{"celsius": 25, "log10_per_second": {"r²SCAN+rVV10": -8.2, "CCSD(T) on a cluster": -13.2, "HSE06-D3(BJ)": -12.8, "rev-vdW-DF2": -10.6, "RPBE": -27.4, "ωB97M-V on a cluster": -12.5}, "spread_in_decades": 5.0}, {"celsius": 250, "log10_per_second": {"r²SCAN+rVV10": -0.2, "CCSD(T) on a cluster": -3.1, "HSE06-D3(BJ)": -2.8, "rev-vdW-DF2": -1.6, "RPBE": null, "ωB97M-V on a cluster": -2.6}, "spread_in_decades": 2.9}, {"celsius": 600, "log10_per_second": {"r²SCAN+rVV10": 4.0, "CCSD(T) on a cluster": 2.3, "HSE06-D3(BJ)": 2.5, "rev-vdW-DF2": 3.2, "RPBE": null, "ωB97M-V on a cluster": 2.6}, "spread_in_decades": 1.7}]}, {"of": "Backwards from the path's end over the saddle. The molecule can desorb instead, so this doesn't rank gases by how readily they react.", "rates": [{"celsius": 25, "log10_per_second": {"r²SCAN+rVV10": -0.2, "CCSD(T) on a cluster": -6.3, "HSE06-D3(BJ)": -4.7, "rev-vdW-DF2": -2.0, "RPBE": null, "ωB97M-V on a cluster": -4.4}, "spread_in_decades": 6.1}, {"celsius": 250, "log10_per_second": {"r²SCAN+rVV10": 4.4, "CCSD(T) on a cluster": 0.9, "HSE06-D3(BJ)": 1.8, "rev-vdW-DF2": 3.3, "RPBE": null, "ωB97M-V on a cluster": 1.9}, "spread_in_decades": 3.5}, {"celsius": 600, "log10_per_second": {"r²SCAN+rVV10": 6.8, "CCSD(T) on a cluster": 4.7, "HSE06-D3(BJ)": 5.3, "rev-vdW-DF2": 6.2, "RPBE": null, "ωB97M-V on a cluster": 5.4}, "spread_in_decades": 2.1}]}]}, "states": {"about": "All of these are r²SCAN+rVV10's, unless a key names another method. An atom's number is its place in the cell, and a bonded neighbour is any atom within about 1.3 times the sum of the covalent radii, which at a saddle can be a mere contact. Energies count from the surface before the step, with any arriving gas far away. An imaginary wavenumber is from DFT's curvature along a direction that the optimiser's model gave, so its size is roughly a lower limit. A slab's gap and edges are those of the whole thin slab at its k-points, surface states and underside included, so they aren't the material's own. Where a molecule has no bound empty level, its LUMO is a state of its box. The dipole is the whole cell's, and is positive where its positive end is on top. Bader's charges are from VASP's smooth valence density, in basins that critic2 found, and in tests lay up to 0.23 e from those of our DFT code (about 6% of Si's, and 10% of H's). ", "in_order": [{"state": "the surface before the step", "is": "a minimum", "lengths_Å": {"Si74–O63": 1.6}, "bonded_neighbours_Å": {"O63": "Si74 1.60, Si48 1.61", "Si74": "F98 1.56, F96 1.57, F94 1.57, O63 1.60"}, "bader_charges_e": {"O63": -1.62, "Si74": 3.29}, "gap_eV": {"r²SCAN+rVV10": 6.56, "HSE06-D3(BJ)": 7.71}, "band_edges_from_the_vacuum_eV": {"r²SCAN+rVV10": {"highest_filled": -8.7, "lowest_empty": -2.14}, "HSE06-D3(BJ)": {"highest_filled": -9.67, "lowest_empty": -1.96}}, "dipole_e_Å": -0.75, "angles_deg": {"Si74–O63–Si48": 145}}, {"state": "the arriving gas", "is": "a molecule of ClF₃", "lengths_Å": {"F102–Cl100": 1.61}, "bonded_neighbours_Å": {"Cl100": "F102 1.61, F101 1.72, F103 1.72", "F102": "Cl100 1.61"}, "bader_charges_e": {"Cl100": 1.3, "F102": -0.36}, "homo_lumo_gap_eV": {"r²SCAN+rVV10": 3.45, "HSE06-D3(BJ)": 5.15}}, {"state": "the adsorbed complex", "is": "a minimum off the path, the lowest that was found with the gas whole, which may lie at another site", "energy_eV": -0.48, "lengths_Å": {"F102–Cl100": 1.62, "F101–H97": 1.73, "Cl100–O77": 2.54}, "bonded_neighbours_Å": {"O77": "H99 0.99, Si69 1.62", "H97": "O78 0.98", "Cl100": "F102 1.62, F103 1.69, F101 1.81", "F101": "Cl100 1.81", "F102": "Cl100 1.62"}, "bader_charges_e": {"O77": -1.46, "H97": 0.72, "Cl100": 1.28, "F101": -0.54, "F102": -0.36, "sum over the atoms from the gas": -0.06}, "gap_eV": {"r²SCAN+rVV10": 3.86, "HSE06-D3(BJ)": 5.48}, "dipole_e_Å": -0.84}, {"state": "the path's start", "is": "a minimum", "energy_eV": -0.35, "lengths_Å": {"Si74–F102": 4.43, "O63–Cl100": 4.81, "F102–Cl100": 1.69, "Si74–O63": 1.59}}, {"state": "the saddle", "is": "a saddle", "energy_eV": 0.64, "lengths_Å": {"Si74–F102": 1.67, "O63–Cl100": 2.06, "F102–Cl100": 2.21, "Si74–O63": 1.86}, "angles_deg": {"Cl100–F102–Si74": 100, "O63–Si74–F102": 82, "F102–Cl100–O63": 66, "Si74–O63–Cl100": 99}, "bonded_neighbours_Å": {"O63": "Si48 1.66, Si74 1.86, Cl100 2.06", "Si74": "F96 1.58, F98 1.60, F94 1.63, F102 1.67, O63 1.86", "Cl100": "F101 1.60, F103 1.67, O63 2.06", "F102": "Si74 1.67"}, "bader_charges_e": {"O63": -1.38, "Si74": 3.3, "Cl100": 1.29, "F102": -0.77}, "gap_eV": {"r²SCAN+rVV10": 3.28, "HSE06-D3(BJ)": 4.68}, "dipole_e_Å": -0.47}, {"state": "the path's end", "is": "a minimum", "energy_eV": 0.0, "lengths_Å": {"Si74–F102": 1.56, "O63–Cl100": 1.76, "F102–Cl100": 4.54, "Si74–O63": 4.83}, "bonded_neighbours_Å": {"O63": "Si48 1.62, Cl100 1.76", "Si74": "F102 1.56, F94 1.56, F98 1.56, F96 1.57", "Cl100": "F101 1.63, F103 1.73, O63 1.76", "F102": "Si74 1.56"}, "bader_charges_e": {"O63": -1.17, "Si74": 3.29, "Cl100": 1.23, "F102": -0.82}, "gap_eV": {"r²SCAN+rVV10": 3.13, "HSE06-D3(BJ)": 4.73}, "dipole_e_Å": -0.71}, {"state": "the surface after the step", "is": "a minimum", "lengths_Å": {"O63–Cl100": 1.76}, "bonded_neighbours_Å": {"O63": "Si48 1.63, Cl100 1.76", "Cl100": "F101 1.63, F103 1.72, O63 1.76"}, "bader_charges_e": {"O63": -1.17, "Cl100": 1.22}, "gap_eV": {"r²SCAN+rVV10": 3.01, "HSE06-D3(BJ)": 4.61}, "band_edges_from_the_vacuum_eV": {"r²SCAN+rVV10": {"highest_filled": -7.9, "lowest_empty": -4.89}, "HSE06-D3(BJ)": {"highest_filled": -8.91, "lowest_empty": -4.3}}, "dipole_e_Å": -0.69}, {"state": "the leaving gas", "is": "a molecule of SiF₄", "lengths_Å": {"Si74–F102": 1.56}, "bonded_neighbours_Å": {"Si74": "F98 1.56, F96 1.56, F94 1.56, F102 1.56", "F102": "Si74 1.56"}, "bader_charges_e": {"Si74": 3.3, "F102": -0.82}, "homo_lumo_gap_eV": {"r²SCAN+rVV10": 10.5, "HSE06-D3(BJ)": 11.51}}]}, "structures": {"about": "Positions in Å of the reacting groups and the atoms that hold them, with the vacuum along +z. The minima and saddles are r²SCAN+rVV10's. The slab is periodic in its plane, so two bonded atoms may be printed a cell apart.", "the path's start": "Si48 7.52 2.54 11.97; O63 6.74 3.21 13.22; Si74 5.56 3.19 14.29; F94 4.59 1.98 14.08; F96 4.71 4.50 14.13; F98 6.13 3.19 15.75; Cl100 8.32 3.19 17.75; F101 8.93 1.53 17.89; F102 7.85 4.81 17.71; F103 9.62 3.63 18.59", "the saddle": "Si48 7.42 2.52 12.04; O63 6.61 3.17 13.33; Si74 4.77 3.23 13.59; F94 4.75 1.88 12.67; F96 4.48 4.46 12.65; F98 3.37 2.84 14.28; Cl100 7.22 3.01 15.30; F101 8.57 2.29 14.85; F102 5.22 3.93 15.04; F103 7.61 2.93 16.92", "the path's end": "Si48 7.47 2.56 11.97; O63 6.59 3.37 13.06; Si74 2.60 2.93 15.74; F94 3.01 1.43 15.61; F96 3.64 3.81 14.97; F98 1.18 3.16 15.13; Cl100 6.38 3.05 14.78; F101 7.93 2.55 14.88; F102 2.58 3.35 17.24; F103 6.27 2.76 16.49"}, "notes_on_the_results": {"doubts": ["This is one patch of 1.5 nm² of one glass, whose sites differ from each other and from other patches'. It has strained small rings, and hollows about 5 Å deep. Its highest filled level lies at its back."]}, "run_times": ["search for the lowest product with the learned potential PET-MAD and D3(BJ), 3 runs (97 to 103 atoms): 467 to 794 s each on 16 vCPUs (AMD EPYC).", "relaxations with the learned potential PET-MAD and D3(BJ) (99 atoms): 539 s on 8 vCPUs (AMD EPYC).", "search for the step's paths with the learned potential PET-MAD and D3(BJ) (103 atoms): 3,198 s on 16 vCPUs (AMD EPYC).", "starts for a second search with the learned potential PET-MAD and D3(BJ) (103 atoms): 497 s on 8 vCPUs (Intel Xeon).", "searches for saddles and their ends with a learned potential, and not DFT (103 atoms): 274 s on one shared H100.", "single points on a second search's paths with the learned potential PET-MAD and D3(BJ) (103 atoms): 170 s on 4 vCPUs (Intel Xeon).", "first guesses at the step's saddles with the learned potential PET-MAD and D3(BJ) (103 atoms): 352 s on 16 vCPUs (Intel Xeon).", "relaxations with a learned potential, and not DFT (98 atoms): 16 s on one shared H100.", "checks of the proposed structures with the learned potential PET-MAD and D3(BJ) (103 atoms): 92 s on 8 vCPUs (AMD EPYC).", "single points of a molecule or a capped cluster in HSE06-D3(BJ), ωB97M-V, r²SCAN+rVV10, in a triple-zeta basis, in PySCF, 7 runs (4 to 13 atoms): 24 to 135 s each on 8 vCPUs (AMD EPYC, Intel Xeon).", "CCSD(T) of a molecule or a capped cluster in a triple-zeta basis, with MP2 in a quadruple-zeta one, in PySCF, 4 runs (4 to 9 atoms): 34 to 94 s each on 8 vCPUs (AMD EPYC, Intel Xeon).", "CCSD(T) of a molecule or a capped cluster in a triple-zeta basis, with MP2 in a quadruple-zeta one, in PySCF, 3 runs (13 atoms): 759 to 1,575 s each on 16 vCPUs (AMD EPYC)."]}